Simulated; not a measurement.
{"formula": "Rb2MoOF5", "space_group": "I4mm", "property": "magnetocrystalline anisotropy and orbital moments", "method": {"name": "r²SCAN with spin–orbit coupling", "program": "dft", "known_error": "Our tests hardly cover such a crystal, and so don't give its error."}, "notes": ["These values belong to the calculated collinear order, which may well not be the real one, and another order would have others.", "With 4d and 5d ions we have set three insulators against measurements, whose sizes are uncertain by a factor of two or three. For SrRu₂O₆ and NaOsO₃ r²SCAN gave the measured easy axis, but a smaller size, by up to about five times, or fifteen with canting left out. For (NH₄)₂ReF₆, with rubidium standing in for its ammonium, it gave about twice the size that a powder's susceptibility suggests, and the other sign.", "The finest k-mesh has 216 points, with a smearing of 0.05 eV.", "The anisotropy is for 0 K, and includes the dipolar energy.", "An element's sites are numbered as they come in the structure.", "The remaining notes are on the crystal's structure and ground state.", "The gap in r²SCAN+U may be too narrow, but a U on Mo or W can also open a gap in a crystal that is really a metal.", "r²SCAN+U can choose the wrong magnetic order, or give one to a crystal that really has none.", "A U can give moments to a compound with one d electron that really has none, as it does the metal SrVO₃, and VO₂, whose ions really pair."], "caution": "Some of these results are doubtful; see the notes after them.", "values": {"spin_magnetisation_T": 0.07}, "structure": {"cell": {"a": 6.184, "c": 8.603}, "sites": [["Rb", "4b", 0, 0.5, 0], ["Mo", "2a", 0, 0, 0.239], ["O", "2a", 0, 0, 0.0411], ["F", "2a", 0, 0, 0.4727], ["F", "8c", 0.2234, 0.2234, 0.2637]], "relaxed_in": "r²SCAN+U (U = 2.7 eV on Mo)", "starting_structure": "a calculated one from the Alexandria database"}, "ground_state": {"method": "r²SCAN+U", "program": "dft", "energy_above_hull_meV_per_atom": 4, "magnetic_order": "ferromagnetic", "kind_of_order_is_decided_in_this_method": false}, "notes_on_the_results": {"notes": ["These values may be far off, even in sign, since it is an insulator whose Mo has 1 of one spin's d orbitals, and none of the other's, over 80% full.", "The anisotropy is from self-consistent runs with spin–orbit coupling, since second variation fails for it. In r²SCAN, without the coupling, the spin moments within atomic spheres are Mo 0.43, O −0.07, F2 0.04 μB. This calculation leaves out the U, so its moments and gap differ from the ground state's. Without spin–orbit coupling, and on a rough k-mesh, the gap is about 1.7 eV. With the coupling, the narrowest in the self-consistent runs is 1.68 eV.", "The spins come out lying in the plane at right angles to c. Along c they cost 0.156 meV per magnetic atom more, so K = −0.152 MJ/m³. In our tests on insulators semilocal functionals have missed by as much as this K, so which direction is easiest is in some doubt.", "No orbital moments are given, since they come from second variation, which fails for this crystal.", "The anisotropy field 2|K|/M would be 5.4 T, but no field, magnetic hardness or energy product is given as a value where μ₀M is under 0.2 T.", "The remaining notes are on the crystal's structure and ground state.", "The magnetic order is undecided, since the lowest states are too close to rank with confidence.", "The gap depends on the order: in r²SCAN+U and on the same k-points, another state, with opposed spins and no net moment, has a gap that is 0.09 eV wider."]}, "run_times": {"this_property": ["r²SCAN single point with force-theorem magnetic anisotropy, stopped by an error (9 atoms, 75 k-points, spin-polarised): 15 s on 16 vCPUs (Intel Xeon).", "r²SCAN single point (9 atoms, 75 k-points, spin-polarised): 22 s on 4 vCPUs (Intel Xeon).", "pymatgen, Ewald sums of magnetic dipoles: 1 s on 4 vCPUs (AMD EPYC).", "r²SCAN+SOC single point, 3 runs (9 atoms, 75 k-points): 48 s to 2.5 min each on 4 vCPUs (Intel Xeon), summing to 4.9 min.", "r²SCAN+SOC single point, 3 runs (9 atoms, 6×6×6 k-mesh): 30 to 67 s each on 16 vCPUs, summing to 2.1 min.", "Together these used 60 vCPU-minutes."]}}